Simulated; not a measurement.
{"formula": "Na2YbMoO4(PO4)", "space_group": "Ibca", "property": "band gap and magnetic moments under pressure", "method": {"name": "r²SCAN, from cells of slightly less and more volume with the shape and atoms relaxed, at 0 K", "program": "dft", "known_error": "In our tests of r²SCAN on nine mostly stiff crystals without moments, the gap's dE/d ln V was on average 1.0 eV from the measured one and its dE/dP 7 meV per GPa, though a soft crystal's error per GPa can be many times that, and those tests say nothing of a magnet's slopes."}, "notes": ["The slopes leave out spin–orbit coupling, which can change them.", "The remaining notes are on the crystal's structure and ground state.", "r²SCAN binds trivalent Yb too weakly, by about 0.6 eV for each Yb atom beyond its usual error, and divalent YbCl₂ by 0.4, in our tests against measurement. It also puts Yb's filled 4f levels too high, which narrows the gap of a compound of divalent Yb or closes it.", "Beside the open 4f shell of trivalent Ce, Eu or Yb, the gap in r²SCAN usually opens at the 4f levels, and was 4 to 8 times too narrow in our tests on five oxides.", "With spin–orbit coupling a gap in r²SCAN is usually too narrow, so it needn't be nearer the real one than the gap without.", "r²SCAN can choose the wrong magnetic order, or give one to a crystal that really has none."], "caution": "Some of these results are doubtful; see the notes after them.", "structure": {"cell": {"a": 6.806, "b": 12.002, "c": 17.918}, "sites": [["Na", "16f", 0.0085, 0.0577, 0.1535], ["Yb", "8d", 0.25, 0.3217, 0], ["Mo", "8e", 0, 0.25, 0.3231], ["P", "8d", 0.25, 0.0686, 0], ["O", "16f", 0.0422, 0.1302, 0.7694], ["O", "16f", 0.0737, 0.1487, 0.0079], ["O", "16f", 0.2116, 0.2256, 0.3797], ["O", "16f", 0.2375, 0.0078, 0.5684]], "relaxed_in": "r²SCAN", "starting_structure": "a calculated one from the Materials Project"}, "values": {"gap_slope_with_pressure_meV_per_GPa": 14.7, "gap_slope_with_log_volume_eV": -0.95, "least_direct_gap_slope_with_log_volume_eV": -0.9, "log_moment_slope_with_log_volume": 0.02, "hydrostatic_bulk_modulus_GPa": 64.7}, "ground_state": {"method": "r²SCAN", "program": "dft", "energy_above_hull_meV_per_atom": 14, "band_gap_eV": 1.04, "band_gap_with_spin_orbit_eV": 0.8, "magnetic_order": "ferromagnetic", "kind_of_order_is_decided_in_this_method": false}, "notes_on_the_results": {"notes": ["With 2% less and more volume (steps of 0.02 in ln V), and the shape and atoms relaxed, in the same magnetic order, the pressure changes by +1.36 and −1.23 GPa, which is a bulk modulus of 64.7 GPa. Each 1% of volume changes a by 0.31%, b by 0.27% and c by 0.42%.", "The r²SCAN gap changes by +17 meV when squeezed and by −21 meV when stretched, so dE/d ln V is −0.95 eV and dE/dP is 14.7 meV per GPa.", "The least direct gap changes by +16 meV when squeezed and by −20 meV when stretched, so its dE/d ln V is −0.90 eV and its dE/dP is 13.9 meV per GPa.", "The integral of the spin density's size, which is 0.08 μB per atom, changes by −0.03% when squeezed and by +0.04% when stretched, so d ln m/d ln V is 0.02. The net moment doesn't change.", "Its elastic constants didn't settle whether the structure is mechanically stable, and these results are for it with its symmetry kept.", "A slope of under 1 eV in the volume is within the method's error, so even its sign is unsure.", "The remaining notes are on the crystal's structure and ground state.", "The magnetic order is undecided, since the lowest states are too close to rank with confidence.", "The ground state's band edges weren't searched for again with spin–orbit coupling, so its gap with that may be too wide."]}, "run_times": {"this_property": ["r²SCAN relaxation in a fixed cell, 6 runs (52 atoms, 72 k-points, spin-polarised): from 5.6 min (2 steps) to 21 min (8 steps) on 16 vCPUs (Intel Xeon), summing to 69 min.", "r²SCAN single point with band energies, 3 runs (52 atoms, 72 k-points, bands at 42 k-points, spin-polarised): 75 s to 1.8 min each on 16 vCPUs (Intel Xeon), summing to 4.7 min.", "Together these used 20 vCPU-hours."]}}